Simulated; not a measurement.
{"formula": "RuAsS", "space_group": "P2_1/c", "property": "Bader charges", "method": {"name": "r²SCAN, with Bader's analysis of the density", "program": "our DFT code", "known_error": "In our tests on over 100 crystals, our DFT code's and VASP's mean charges of an element differed by 0.01 e in the median, and by about 0.3 e at most, in perchlorates, where our DFT code's match a calculation with all the electrons."}, "notes": ["A Bader charge is not an oxidation state: in a salt it's usually smaller, and in an alloy it also counts how the atoms share the space.", "Our own script averages the atoms' charges, and gives any maximum of the density on a bond between two like atoms of a non-metal or metalloid to those atoms."], "structure": {"cell": {"a": 5.924, "b": 5.91, "c": 5.97, "beta": 111.15}, "sites": [["Ru", "4e", 0.216, 0.0052, 0.2036], ["As", "4e", 0.35, 0.6259, 0.1283], ["S", "4e", 0.1573, 0.126, 0.815]], "relaxed_in": "r²SCAN", "starting_structure": "a calculated one from the Materials Project"}, "values": {"mean_charges_e": {"Ru": 0.37, "As": 0.15, "S": -0.52}, "mean_basin_volumes_Å3": {"Ru": 14.6, "As": 17.3, "S": 16.8}}, "ground_state": {"method": "r²SCAN", "program": "our DFT code", "energy_above_hull_meV_per_atom": 0, "magnetic_order": "none"}, "notes_on_the_results": {"notes": ["The remaining notes are on the crystal's structure and ground state.", "At its size, the gap in r²SCAN is typically 20 to 40% too narrow, by our tests, and can be under half the real one."]}, "run_times": {"this_property": ["Our DFT code, r²SCAN single point with Bader charges (12 atoms, 192 k-points): 26 s on 4 vCPUs (AMD EPYC)."]}}